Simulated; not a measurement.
{"what": "Modifying a surface, as before an etch: added Br, on bare Ag(111)", "coverage": "4 Br atoms in the cell, which is 4.6 per nm², or 1/3 for each (1×1) cell of the unreconstructed face", "series": "The coverage changes, through 1, 3, 4, 6, 9 and 12 in the cell.", "method": "Plane-wave PAW DFT in our DFT code, with a smooth cutoff centred on 570 eV, a shifted 4×4 mesh, a dipole correction, and Gaussian smearing of 0.2 eV, extrapolated to zero. Slabs and gases were relaxed in r²SCAN+rVV10. RPBE and rev-vdW-DF2 are single points on the r²SCAN+rVV10 structures and lattice, and of those only rev-vdW-DF2 has dispersion. The cell keeps the untreated lattice, so a modified layer can be strained. Energies have no zero-point, thermal or spin–orbit terms, and none is a barrier. Each slab's energy had a search for lower electronic states, spin-polarised ones included. Each gas is the lowest of a few shapes, in each functional's own lowest spin, which needn't be the measured ground state.", "starting_surface": "Ag₆₀, over 86.3 Å². The slab was cut from the bulk crystal, with 5 atomic layers. The lowest 2 are held at the bulk's places.", "search": "Basin hopping with short anneals, on the learned potentials PET-MAD-XS and PET-MAD-S (1.6), which have no spin, tried 10,492 structures, with the added atoms on the surface, in its bonds and beneath it. The lowest structures with other added elements were also tried here, first on a learned potential. The surface's own atoms could move, but none was added or lost. A structure didn't count if a molecule had come off, if two like added atoms had bonded, if one lay among the held atoms, or if it stood over 6 Å above the starting top. DFT calculated 13 of them, among them 1 with the fcc and hcp hollows swapped, and relaxed 7, with PET-MAD-S choosing the optimiser's steps. DFT ranked them without spin, apart from the few that had a search for lower states. The lowest in this cell needn't be the real surface's form, nor one that it can reach.", "known_errors": "This kind's check against measurements passed for structures, and missed for energies and levels. In r²SCAN+rVV10, 25 bond lengths of adatoms on metals, Si and Ge were off by a mean 1.3% (0.03 Å), and the commonest site was right in all 30 layers, though for I on Ni(100) the lowest structure was a rebuilt one, and not the measured overlayer. It overbound H, O, Cl and I on metals by a mean 12% of the bond to the free atom (0.41 eV in 14 cases, against a mark of 8%), and by 28% in the four with a halogen. On those 14, rev-vdW-DF2 erred by 12% and RPBE by 5%. They take the lowest calculated coverage, which can be below the measured one. In r²SCAN+rVV10, eight changes of a work function, ionisation energy or electron affinity were off by a mean 38% (0.51 eV, against a mark of 25%), and 11 of 12 measured signs were right. The largest error was 87% (2.6 eV), for O on diamond, where the search found a rebuilt layer that the real surface needn't have. Against nine measured enthalpies of reactions among main-group gases, the bare electronic energies were off by a mean 2% (0.16 eV) in r²SCAN+rVV10, 8% in RPBE, 5% in rev-vdW-DF2 and 2% in HSE06. Against four of tungsten's fluorides, which also lack spin–orbit coupling, r²SCAN+rVV10 overbound by a mean 7% (0.9 eV). Removal energies haven't been checked against measurements, and aren't etch rates. They can jump by several eV between coverages, with how well the hole heals. Of about 1,600 whose remaining atoms another calculation also reached, a fifth were over 10% lower with the rest in its lowest known form. RPBE's removal energies can be far below the others'. In one test each on Si, TiN and HfO₂, relaxing the slabs in RPBE at its own volume raised them by 1, 5 and 19% (up to 0.65 eV), which closed under a fifth of that difference. A second search, twice as hard and from another seed, ended over 0.05 eV a cell above or below the first in 3 of 78 plain overlayers, and in 33 of 76 rebuilt layers. Those 33 differed by a median 3% of the mean reaction energy (0.04 eV), and four by over 10%. On the same structures and one k-point, VASP differed from our DFT code by a mean 0.7% in both 173 reaction energies (0.01 eV) and 100 removal energies (0.03 eV). ", "lowest_structure_in_r²SCAN+rVV10": "The added atoms lie on the surface, and break none of its back bonds.", "reaction_energies_eV (negative is downhill)": [{"reaction": "1/2 Br₂(g) → Br(surface)", "mean_from_the_starting_surface": {"r²SCAN+rVV10": -1.97, "RPBE": -1.16, "rev-vdW-DF2": -1.63}, "methods_on_its_sign": "they agree", "mean_from_3_to_4_in_the_cell": {"r²SCAN+rVV10": -1.99, "RPBE": -1.15, "rev-vdW-DF2": -1.66}}, {"reaction": "Br(g) → Br(surface)", "mean_from_the_starting_surface": {"r²SCAN+rVV10": -3.14, "RPBE": -2.28, "rev-vdW-DF2": -2.87}, "methods_on_its_sign": "they agree"}, {"reaction": "HBr(g) → Br(surface) + 1/2 H₂(g)", "mean_from_the_starting_surface": {"r²SCAN+rVV10": -1.45, "RPBE": -0.69, "rev-vdW-DF2": -1.19}, "methods_on_its_sign": "they agree"}], "taking_off_an_atom": {"about": "The energy to take one atom of the surface into the gas, alone or with ligands from within 5 Å. PET-MAD-S ranked up to 12 unlike atoms that have enough within that reach, mostly with only their own and the nearest others, and DFT relaxed what the easiest of those left behind. That had no further search, so each value is an upper bound on its reaction's energy in this cell. A lone atom was taken from a modified site. Bonds and moves are net changes, since a like atom can drop into the hole. Only these products were tried.", "from_this_surface": [{"leaves_as": "Ag(g)", "its_unpaired_electrons_in_r²SCAN+rVV10": 1, "energy_eV": {"r²SCAN+rVV10": 3.53, "RPBE": 2.2, "rev-vdW-DF2": 3.1}, "methods_on_the_sign": "they agree", "bonds_cut": {"Ag–Ag": 9, "Ag–Br": 1}, "atoms_tried": 1, "largest_move_of_the_rest_Å": 1.25}, {"leaves_as": "AgBr(g)", "its_unpaired_electrons_in_r²SCAN+rVV10": 0, "energy_eV": {"r²SCAN+rVV10": 3.83, "RPBE": 1.85, "rev-vdW-DF2": 3.24}, "methods_on_the_sign": "they agree", "bonds_cut": {"Ag–Ag": 9, "Ag–Br": 2}, "its_ligands": "It had 1 of its 1 ligand already.", "atoms_tried": 1, "largest_move_of_the_rest_Å": 0.15, "with_the_rest_in_its_lowest_known_form": {"about": "Another calculation reached a lower structure of the remaining atoms, by taking Ag off the surface with added Br (3 in the cell). Getting there from this one may take several hops, which weren't calculated.", "energy_eV": {"r²SCAN+rVV10": 3.64, "RPBE": 1.79, "rev-vdW-DF2": 3.09}}}], "from_the_starting_surface": [{"leaves_as": "Ag(g)", "its_unpaired_electrons_in_r²SCAN+rVV10": 1, "energy_eV": {"r²SCAN+rVV10": 3.88, "RPBE": 2.57, "rev-vdW-DF2": 3.41}, "methods_on_the_sign": "they agree", "bonds_cut": {"Ag–Ag": 9}, "atoms_tried": 1, "largest_move_of_the_rest_Å": 0.06}]}, "the_modified_layer": {"about": "All in r²SCAN+rVV10, as means over each group. For the surface's own atoms, two numbers are the values before and after the modification. Bonds are judged by distance. A back bond joins two of the starting surface's atoms, other than H and terminal groups, and counts as broken once it's 25% longer or another atom has gone into it. ICOHP (more negative for a stronger covalent bond, and not a bond energy) and the bond order ICOBI come from our DFT code's own, still provisional projection, and compare only between bonds of the same elements. Bader's charges are left out where their basins are in doubt. Löwdin's depend on the projection, and show only trends.", "added_atoms": [{"atoms": "4 Br, bonded to 3 Ag, in an fcc hollow", "height_over_those_Å": 2.13, "Bader_charge_e": -0.43, "Löwdin_charge_e": -0.47, "Br–Ag": {"length_Å": 2.73, "ICOHP_eV": -0.93, "ICOBI": 0.16}}], "lowest_and_highest_added_atom_over_the_starting_top_Å": [2.11, 2.11], "mean_distance_to_the_nearest_like_added_atom_Å": {"Br": 4.99}, "the_surface's_atoms": [{"atoms": "12 Ag, bonded to 1 Br of the added atoms", "rise_Å": -0.01, "Bader_charge_e": [-0.02, 0.13], "change_of_Löwdin_charge_e": 0.16, "back_bonds_an_atom": {"before": 9.0, "kept": 9.0}, "kept_back_bonds": {"to": "Ag", "length_Å": [2.881, 2.876], "ICOHP_eV": [-0.62, -0.6], "ICOBI": [0.099, 0.092]}}], "broken_back_bonds_in_the_cell": 0}, "levels_eV": {"work_function_before_and_after": {"r²SCAN+rVV10": [4.5, 5.49], "RPBE": [4.26, 5.25], "rev-vdW-DF2": [4.74, 5.55]}, "its_change": {"r²SCAN+rVV10": 0.99, "RPBE": 0.99, "rev-vdW-DF2": 0.82}}, "other_structures": {"others_that_r²SCAN+rVV10_relaxed_to_within_0.01_to_0.2_eV_a_cell": 5, "some_with_other_sites_or_bonds (which needn't be the next lowest)": [{"r²SCAN+rVV10_energy_above_this_one_eV_a_cell": 0.02, "added_atoms": "4 Br bonded to 3 Ag, in an hcp hollow. Broken bonds of the surface's own: 0."}, {"r²SCAN+rVV10_energy_above_this_one_eV_a_cell": 0.02, "added_atoms": "2 Br bonded to 3 Ag, in an fcc hollow; 2 Br bonded to 3 Ag, in an hcp hollow. Broken bonds of the surface's own: 0."}, {"r²SCAN+rVV10_energy_above_this_one_eV_a_cell": 0.05, "added_atoms": "4 Br bonded to 3 Ag. Broken bonds of the surface's own: 12. New ones: 12."}]}, "structure": {"about": "Relaxed in r²SCAN+rVV10, in Cartesian Å, and without its 36 deepest atoms.", "cell": [[9.985, 0.0, 0.0], [-4.993, 8.648, 0.0], [0.0, 0.0, 29.0]], "added": ["Br -0.01 5.75 13.51", "Br 4.98 5.75 13.51", "Br 7.48 1.42 13.51", "Br 2.49 1.42 13.51"], "others": ["Ag 1.63 2.90 11.38", "Ag -0.86 7.23 11.38", "Ag -3.29 5.75 11.38", "Ag 6.63 2.90 11.38", "Ag -0.80 1.42 11.38", "Ag 4.13 7.23 11.38", "Ag 1.70 5.75 11.38", "Ag 4.19 1.42 11.38", "Ag -3.36 8.59 11.38", "Ag -0.86 4.27 11.38", "Ag 1.63 8.59 11.38", "Ag 4.13 4.27 11.38", "Ag 5.82 7.20 9.05", "Ag 8.32 2.88 9.05", "Ag 0.83 7.20 9.05", "Ag 3.32 2.88 9.05", "Ag 0.81 1.42 9.05", "Ag -1.69 5.75 9.05", "Ag 0.83 4.30 9.05", "Ag -1.67 8.62 9.05", "Ag 5.80 1.42 9.05", "Ag 5.82 4.30 9.05", "Ag 3.31 5.75 9.05", "Ag 3.32 8.62 9.05"]}, "run_times": ["r²SCAN+rVV10 relaxation of the starting surface in our DFT code, with other functionals' single points (60 atoms): 1,035 s on 16 vCPUs (AMD EPYC).", "r²SCAN+rVV10 relaxations of a gas in our DFT code, with other functionals' single points, 6 runs (1 to 2 atoms): 29 to 625 s each on 8 vCPUs (AMD EPYC).", "relaxations with the treatment undone, on the learned potential PET-MAD-S (1.6): 23 s on 32 vCPUs (AMD EPYC 9755).", "r²SCAN+rVV10 relaxations of the surfaces that products leave behind, in our DFT code, with other functionals' single points, 2 runs (59 to 62 atoms): 558 to 2,226 s each on 32 vCPUs (AMD EPYC, AMD EPYC 9755).", "basin hopping on the learned potentials PET-MAD-XS and PET-MAD-S (1.6), 2 runs (64 atoms): 556 to 788 s each on 16 vCPUs (AMD EPYC).", "r²SCAN+rVV10 relaxations of a coverage's candidates in our DFT code, with other functionals' single points, 2 runs (64 atoms): 798 to 3,657 s each on 32 vCPUs (AMD EPYC, Intel Xeon 6975P-C).", "relaxations with a learned potential, and not DFT, 2 runs (64 atoms): 1 s each on one shared H100."]}